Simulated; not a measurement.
{"molecule": "Mo(NtBu)2(NH2)2", "what": "The cross section and rate for the ionisation of diamidobis(tert-butylimido)molybdenum by electrons, with its polarisability, in the gas", "formula": "C8H22MoN4", "ligands": {"NtBu": "tert-butylimido", "NH2": "amido"}, "about": "Each species is calculated as one molecule in vacuum, in its lowest form found. Molecules are chosen to fill series, and some have never been made.", "series": ["The ions of Mo(NtBu)2X2, in the gas", "The ions of Mo(NtBu)ₙ(NH2)2, in the gas", "The ions of Mo(NtBu)2(NH2)ₙ, in the gas"], "method": {"structure": "The lowest form found of the neutral, a singlet, from starts that the learned potential OrbMol-v2 proposed. It was relaxed in ωB97X-D3(BJ), in PySCF.", "cross_section": "The binary-encounter-Bethe (BEB) model of Kim and Rudd (Phys. Rev. A 50, 3954), a formula with no fitted constant, on the binding and kinetic energies of Hartree–Fock orbitals from PySCF 2.15.1. Those are in def2-TZVP. The level with the largest share (99%) of the orbital that ωB97X-D3(BJ)'s ion lacks is moved to ωB97M-V's vertical ionisation energy, as is any that lies above that, and the others keep Hartree–Fock's energies, which are often too deep. The rates depend strongly on those levels, so they're rougher than the peak. It's the total over all the ions that a collision gives, but leaves out excitation followed by autoionisation. Orbitals of like energies are listed together. Atoms beyond Ne have that basis uncontracted, and SBKJC core potentials, after Huo and Kim (Chem. Phys. Lett. 319, 576). Ionisation from those cores is left out.", "on_G₀W₀'s_levels": "The same sum, on ωB97X-D3(BJ)'s orbitals in that basis, with their binding energies from PySCF's G₀W₀ (density-fitted, by analytic continuation), and with no level moved. Each estimates a band of the photoelectron spectrum, without spin–orbit coupling, though beyond about 20 eV a real band often breaks up into satellites. Levels that DFT puts deeper than 40 eV only keep DFT's energies, and are marked so. A level's make-up is Löwdin's, in the free atoms' orbitals.", "dipole_and_polarisability": "ωB97M-V without its VV10 term, in PySCF, with all electrons in x2c-TZVPPall and diffuse functions. The polarisability is the electronic part alone, from the dipole in small static fields."}, "checks_against_measurements": ["On 1 measured peak cross section of a transition metal's compound, BEB on Hartree–Fock's levels is off by 0.30 Å² (2.0%), but that is too few to judge. BEB on G₀W₀'s levels is off by 9.7%.", "The rates, and the cross sections away from the peak, aren't checked.", "On 23 measured first photoelectron bands of transition metals' compounds (mostly closed shells), G₀W₀ is off by a mean of 0.25 eV (2.6%) and at most 0.7 eV, which passes the limit of 5% that was set beforehand. Their deeper levels aren't checked.", "On 16 measured polarisabilities (of hydrides, halides, three metallocenes and OsO4), ωB97M-V is off by a mean of 0.31 Å³ (3.6%), which passes the limit of 6% that was set beforehand, as do its trends. It had no case like this one, so this counts as unchecked."], "doubts": ["Some of these results are doubtful; see the notes after them."], "vertical_ionisation_energy_eV": {"ωB97M-V": 8.03, "PBE0-D3(BJ)": 7.69, "r²SCAN-D4": 7.49, "B2GP-PLYP-D3(BJ)": 8.42}, "Hartree–Fock_orbitals_[binding_eV,kinetic_eV,electrons]": [[9.1, 44.6, 2, "moved to the ionisation energy"], [9.7, 44.7, 2], [10.4, 40.5, 4], [11.1, 43.4, 2], [12.1, 38.6, 2], [12.8, 34.8, 2], [13.1, 33.5, 4], [13.3, 34.0, 2], [13.8, 39.4, 2], [13.9, 29.3, 4], [13.9, 35.2, 2], [14.7, 30.5, 6], [14.8, 28.9, 2], [15.0, 36.6, 4], [16.4, 27.4, 8], [16.8, 33.8, 2], [17.3, 33.6, 6], [20.0, 42.4, 4], [25.3, 34.8, 8], [26.6, 47.9, 4], [29.7, 50.6, 4], [31.4, 42.9, 4], [52.8, 50.0, 6], [84.2, 33.1, 2], [305.5, 435.9, 16], [422.7, 601.9, 8]], "BEB_cross_section_Å²": {"10 eV": 0.388, "12 eV": 1.4, "15 eV": 4.09, "20 eV": 11.4, "30 eV": 22.4, "50 eV": 31.9, "70 eV": 34.1, "100 eV": 33.5, "200 eV": 26.9, "500 eV": 15.9, "1000 eV": 9.68}, "its_peak": {"eV": 77, "Å²": 34.3}, "BEB_rate_coefficient_for_Maxwellian_electrons_m³_per_s": {"kT = 2 eV": {"value": 8.4e-16, "with_the_methods'_highest_and_lowest_ionisation_energies": [7.6e-16, 1e-15]}, "kT = 3 eV": {"value": 6.4e-15, "with_the_methods'_highest_and_lowest_ionisation_energies": [6.1e-15, 7e-15]}, "kT = 5 eV": {"value": 4.2e-14, "with_the_methods'_highest_and_lowest_ionisation_energies": [4.1e-14, 4.3e-14]}, "kT = 10 eV": {"value": 2.2e-13, "with_the_methods'_highest_and_lowest_ionisation_energies": [2.2e-13, 2.3e-13]}}, "on_G₀W₀'s_levels": {"G₀W₀_levels_[binding_eV,kinetic_eV,electrons,make-up]": [[8.1, 46.5, 2, "90% N 2p"], [8.7, 46.4, 2, "68% N 2p"], [9.1, 41.8, 4, "80% N 2p"], [9.9, 45.1, 2, "38% N 2p, 33% Mo 4d"], [10.7, 40.3, 2, "48% N 2p, 31% Mo 4d"], [11.8, 35.7, 2, "64% C 2p, 26% H 1s"], [12.1, 34.4, 6, "59% C 2p, 27% H 1s"], [12.5, 40.9, 2, "41% C 2p, 24% H 1s"], [12.8, 33.5, 4, "47% C 2p, 32% H 1s"], [13.0, 29.5, 2, "56% C 2p, 41% H 1s"], [13.2, 40.5, 4, "45% N 2p"], [13.8, 28.7, 6, "54% C 2p, 32% H 1s"], [13.8, 31.7, 2, "42% C 2p, 26% H 1s"], [15.0, 28.4, 6, "64% C 2p, 24% H 1s"], [15.2, 27.8, 2, "62% C 2p, 25% H 1s"], [15.4, 33.5, 4, "44% C 2p, 22% N 2p"], [15.9, 35.2, 4, "56% N 2p, 28% H 1s"], [17.5, 43.4, 4, "27% C 2p, 21% H 1s"], [22.2, 35.6, 8, "47% C 2s, 32% H 1s"], [22.6, 48.6, 4, "33% N 2s, 24% C 2s"], [25.3, 51.4, 4, "62% N 2s, 30% H 1s"], [26.4, 42.9, 4, "47% C 2s, 23% N 2s"], [46.4, 49.8, 6, "95% Mo 4p", "DFT's"], [73.4, 33.2, 2, "93% Mo 4s", "DFT's"], [279.6, 435.5, 16, "99% C 1s", "DFT's"], [391.4, 601.4, 8, "100% N 1s", "DFT's"]], "BEB_cross_section_Å²": {"10 eV": 0.767, "12 eV": 2.33, "15 eV": 6.6, "20 eV": 15.6, "30 eV": 28.1, "50 eV": 38.1, "70 eV": 40.1, "100 eV": 38.9, "200 eV": 30.8, "500 eV": 18.0, "1000 eV": 10.9}, "its_peak": {"eV": 72, "Å²": 40.1}, "BEB_rate_coefficient_for_Maxwellian_electrons_m³_per_s": {"kT = 2 eV": 1.3e-15, "kT = 3 eV": 9.6e-15, "kT = 5 eV": 5.8e-14, "kT = 10 eV": 2.9e-13}, "agreement": "Its first level, at 8.10 eV, is 1% above ωB97M-V's vertical ionisation energy. Its peak is 17% above that on Hartree–Fock's levels, and its rate at kT = 3 eV is 51% above theirs."}, "in_ωB97M-V": {"dipole_moment_D": 1.03, "mean_polarisability_Å³": 27.4}, "atoms_in_ωB97X-D3(BJ)_Å": "Mo 0.000 0.000 0.000; C 0.741 -1.205 3.558; C 1.527 -0.184 2.723; C 3.017 -0.554 2.694; C 1.343 1.231 3.286; N 1.029 -0.224 1.366; H 0.858 -2.215 3.137; H -0.331 -0.956 3.558; H 1.101 -1.216 4.600; H 3.577 0.164 2.075; H 3.441 -0.544 3.711; H 3.154 -1.559 2.266; H 0.276 1.499 3.309; H 1.867 1.965 2.654; H 1.742 1.299 4.310; C -2.017 2.980 1.332; C -2.498 1.544 1.078; C -2.765 0.822 2.405; C -3.766 1.551 0.212; N -1.465 0.838 0.352; H -1.093 2.973 1.930; H -1.805 3.487 0.379; H -2.784 3.557 1.874; H -3.056 -0.224 2.219; H -1.861 0.821 3.030; H -3.575 1.318 2.963; H -3.570 2.046 -0.751; H -4.583 2.087 0.722; H -4.097 0.521 0.010; N -0.498 -1.782 -0.654; H -1.414 -2.007 -1.011; H 0.029 -2.617 -0.449; N 0.994 1.082 -1.301; H 1.997 1.186 -1.286; H 0.564 1.778 -1.889", "notes_on_the_results": {"doubts": ["In the reference determinant of B2GP-PLYP-D3(BJ), Mo(NtBu)2(NH2)2⁺ at the neutral's structure is a mixture of spins (⟨S²⟩ is 1.07, against 0.75 for a pure doublet), which makes B2GP-PLYP-D3(BJ) less sure."]}, "run_times": ["ωB97X-D3(BJ) relaxations of a neutral species, with its vibrations, and its single points in four functionals and with spin–orbit coupling, and its ions at that structure, its Hartree–Fock orbitals and its dipole in small fields, in PySCF (35 atoms): 4,973 s on 16 vCPUs (AMD EPYC).", "ωB97X-D3(BJ) single points of a neutral and its cation, with the neutral's Hartree–Fock orbitals and G0W0 levels, in PySCF (35 atoms): 511 s on 32 vCPUs (Intel Xeon)."]}